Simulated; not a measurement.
{"formula": "La2Zn2O5", "space_group": "Pnma", "property": "point defect", "of": {"defect": "Zn vacancy", "site": ["Zn", "4c", 0.0439, 0.25, 0.9487]}, "method": {"name": "r²SCAN supercell at one k-point, searched from several starting structures in PBEsol, corrected for its size, and set against HSE06's band edges", "program": "VASP 6.6.1, with our DFT code for the band edges and the permittivity, and pydefect 0.10.1 for the correction"}, "notes": ["The remaining notes are on the crystal's structure and ground state.", "The gap of an oxide of Zn, Cd, In or tetravalent Sn in r²SCAN is often half the real one."], "caution": "Some of these results are doubtful; see the notes after them.", "structure": {"cell": {"a": 5.545, "b": 15.868, "c": 5.682}, "sites": [["La", "8d", 0.0288, 0.1133, 0.4882], ["Zn", "4a", 0, 0, 0], ["Zn", "4c", 0.0439, 0.25, 0.9487], ["O", "4c", 0.399, 0.25, 0.8775], ["O", "8d", 0.0353, 0.6415, 0.9189], ["O", "8d", 0.2143, 0.5174, 0.2878]], "relaxed_in": "r²SCAN", "starting_structure": "a calculated one from the Alexandria database"}, "values": {"host_band_gap_eV": 3.4, "stable_charges": [0, -1, -2], "transition_levels": [{"charges": "0/-1", "above_valence_band_eV": 0.02, "below_conduction_band_eV": 3.38, "kind": "shallow acceptor"}, {"charges": "-1/-2", "above_valence_band_eV": 0.09, "below_conduction_band_eV": 3.31, "kind": "shallow acceptor"}], "formation_energy_with_fermi_level_at_valence_band_top_eV": {"0": 2.73, "-1": 2.75, "-2": 2.83}, "formation_energy_with_fermi_level_in_mid_gap_eV": -0.56, "growth_for_these_energies": {"favours_the_defect": "most", "chemical_potentials_from_elements_at_0_K_eV": {"Zn": -2.17}, "in_equilibrium_with": ["the phases into which the crystal would decompose, in its place", "O₂ gas at 1000 K and 1 bar", "solid ZnO from the Materials Project"]}, "opposite_growth": {"chemical_potentials_from_elements_at_0_K_eV": {"Zn": 0.0}, "in_equilibrium_with": ["the phases into which the crystal would decompose, in its place", "elemental Zn"], "adds_to_formation_energy_eV": 2.17}}, "ground_state": {"method": "r²SCAN", "program": "our DFT code", "energy_above_hull_meV_per_atom": 52, "magnetic_order": "none"}, "notes_on_the_results": {"notes": ["Charges from +2 to −2 were calculated, in a supercell of 144 atoms whose images lie 11.4 Å apart. There, at one mean-value k-point, away from Γ, VASP relaxed 31 defect structures with PBEsol, and then, with r²SCAN, the best at each charge that the defect held. A relaxation stops, often at its first step in the second functional, once it is predicted to gain under 4 meV more in the first or 8 meV in the second, and that gain is counted. One that runs out of steps may have up to 50 meV left. The size correction (after Kumagai and Oba) uses a static permittivity of 23 to 27 by axis. Of two sites it is on the one that is lowest at a charge of −2, by 0.02 eV in PBEsol. Its other charges were started only there, and on another site its levels may differ.", "Aligned by the mean electrostatic potential, HSE06's valence-band top lies 0.85 eV below r²SCAN's, and its conduction-band bottom 0.28 eV above r²SCAN's, whose gap is 2.26 eV with the supercell's settings. Unless it is said below, a deep level stays put while those edges move, so its depth changes by that edge's shift.", "The level (0/−1) is shallow: no deeper state of its hole was found by a search that began in PBEsol, and a hydrogen-like model with a calculated band mass of 0.93 free-electron masses binds it by roughly 0.021 eV. The level (−1/−2) is shallow: no deeper state of its hole was found by a search that began in PBEsol, and a hydrogen-like model with a calculated band mass of 0.93 free-electron masses binds it by roughly 0.085 eV.", "At a charge of −2, its 4 nearest O (at first 1.93 to 2.02 Å away) move about 0.25 Å outwards.", "At a charge of 0 it or the atoms near it can rearrange, but the best such structure that was found misses being stable by 0.55 eV where it comes nearest: one O atom nearby moves 1.6 Å, and then has 1 O at 1.48 Å.", "These energies put the crystal 52 meV per atom above its competing phases of other formulas, so it is taken as level with them, which narrows the chemical potentials' range or fixes them.", "At a charge of +2 at least one starting structure didn't settle, or rearranged the whole cell, and is left out. At a charge of 0 or above, the vacancy's holes can bond the anions around it in many ways. So further starting structures brought those anions together, or moved one towards the empty site. The most promising new structures, if any, were also relaxed in r²SCAN, and count where it finds them clearly lower. A still lower one isn't ruled out.", "With the Fermi level at the valence-band top, the formation energy is 3.77 eV at a charge of +2. By these runs that charge is never stable, and in a larger cell the defect may not keep it.", "O₂ is taken as no richer than at 1000 K and 1 bar, and all else is at 0 K. With the Fermi level less than 1.98 eV below the conduction-band bottom its energy is below zero, so it would form until it had pushed the Fermi level back. No growth is in equilibrium with so unstable a crystal. Its own atoms' chemical potentials are on average 0.05 eV higher than those that are used, and one element's may be many times that, which would shift the formation energies, but not the levels.", "Only the nearest neighbours are listed, so longer bonds may be left out. HSE06 often makes so wide a gap too narrow, by a few tenths of an eV or, in the widest, by over 2 eV, so levels may lie further from one edge or both than is given, and one just inside the true gap may be missed. The edges' error also passes into the formation energies of charged states, and of those with a shallow or localised carrier."], "on_the_method": {"known_error": "This sort of defect wasn't checked systematically, but donors' levels deeper than 0.1 eV were 0.4 eV from measured ones on average, and anion vacancies' 0.6 eV; formation energies were 0.5 eV off for Schottky and Frenkel pairs, nearly all in halides, and a like calculation of neutral oxygen vacancies was 0.8 eV off."}}, "run_times": {"this_property": ["Our DFT code, r²SCAN single point (36 atoms, 18 k-points): 64 s on 4 vCPUs (AMD EPYC 7R43).", "Our DFT code, HSE06 single point (36 atoms, 18 k-points): 6.5 min on 16 vCPUs (AMD EPYC).", "Our DFT code, r²SCAN single point with band energies (36 atoms, 36 k-points, bands at 4 k-points): 33 s on 4 vCPUs (Intel Xeon 6975P-C).", "Our DFT code, r²SCAN DFPT Γ-point phonons, permittivity and Born charges with their ground state (36 atoms, 32 k-points, further k-points of its own for the field's response): 10 s on one H100 GPU.", "pydefect, finite-size charge corrections, 24 runs: 2 to 5 s each on 4 vCPUs, summing to 66 s.", "Its runs, timed or not, include those on the perfect crystal, and any on an element, but not those behind its hull of competing phases."]}}